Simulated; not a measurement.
{"formula": "Cs2TlBaBr5", "space_group": "Cmc2_1", "property": "electric field gradients and quadrupole couplings", "method": {"name": "r²SCAN+rVV10", "program": "dft", "known_error": "In our tests on 74 crystals, 83 quadrupole couplings of various elements lay typically 10% from the measured ones, and within 25% four times in five, though small ones can be far off."}, "notes": ["The gradients are for atoms at rest. Vzz is the tensor's principal value of largest size. A coupling is the size of eQVzz/h, for the isotope's tabulated quadrupole moment Q (Stone, IAEA, INDC(NDS)-0833, 2021). A site's number counts its element's sites in the structure's order.", "Spin–orbit coupling is left out, which can move the gradients at and beside Tl. In our tests it moved some heavy elements' by next to nothing, and Bi's in Bi₂Se₃ by over half.", "We haven't compared a gradient at Tl with measurement, so the known error doesn't cover it.", "The remaining notes are on the crystal's structure and ground state.", "Without spin–orbit coupling, the gap in r²SCAN+rVV10 of a halide of Tl or Pb is typically about 10% too narrow.", "With spin–orbit coupling a gap in r²SCAN+rVV10 is usually too narrow, so it needn't be nearer the real one than the gap without."], "caution": "Some of these results are doubtful; see the notes after them.", "structure": {"cell": {"a": 4.916, "b": 20.855, "c": 14.607}, "sites": [["Cs", "4a", 0, 0.1019, 0], ["Cs", "4a", 0, 0.132, 0.3846], ["Tl", "4a", 0, 0.4779, 0.2226], ["Ba", "4a", 0, 0.2135, 0.6764], ["Br", "4a", 0, 0.0703, 0.6138], ["Br", "4a", 0, 0.2749, 0.0312], ["Br", "4a", 0, 0.3161, 0.3164], ["Br", "4a", 0, 0.3652, 0.6901], ["Br", "4a", 0, 0.4906, 0.9298]], "relaxed_in": "r²SCAN+rVV10", "starting_structure": "a calculated one from the Alexandria database"}, "values": {"sites": {"Cs1": {"Vzz_1e21_V_per_m2": 5.74, "asymmetry": 0.89, "isotope": "133Cs", "quadrupole_coupling_size_MHz": 0.476, "highest_NQR_line_MHz": 0.093}, "Cs2": {"Vzz_1e21_V_per_m2": 3.34, "asymmetry": 0.44, "isotope": "133Cs", "quadrupole_coupling_size_MHz": 0.277, "highest_NQR_line_MHz": 0.058}, "Tl": {"Vzz_1e21_V_per_m2": -12.6, "asymmetry": 0.95}, "Ba": {"Vzz_1e21_V_per_m2": 5.68, "asymmetry": 0.49, "isotope": "137Ba", "quadrupole_coupling_size_MHz": 32.4, "highest_NQR_line_MHz": 16.8}, "Br1": {"Vzz_1e21_V_per_m2": 2.8, "asymmetry": 0.66, "Vzz_axis": "at 57° to its shortest bond (to Tl)", "isotope": "79Br", "quadrupole_coupling_size_MHz": 20.9, "highest_NQR_line_MHz": 11.2}, "Br2": {"Vzz_1e21_V_per_m2": -5.17, "asymmetry": 0.45, "Vzz_axis": "towards a neighbouring Cs", "isotope": "79Br", "quadrupole_coupling_size_MHz": 38.6, "highest_NQR_line_MHz": 19.9}, "Br3": {"Vzz_1e21_V_per_m2": -1.96, "asymmetry": 0.92, "Vzz_axis": "at 58° to its shortest bond (to Ba)", "isotope": "79Br", "quadrupole_coupling_size_MHz": 14.6, "highest_NQR_line_MHz": 8.28}, "Br4": {"Vzz_1e21_V_per_m2": 3.61, "asymmetry": 0.04, "Vzz_axis": "towards a neighbouring Ba", "isotope": "79Br", "quadrupole_coupling_size_MHz": 27.0, "highest_NQR_line_MHz": 13.5}, "Br5": {"Vzz_1e21_V_per_m2": 2.72, "asymmetry": 0.02, "Vzz_axis": "at 20° to its shortest bond (to Tl)", "isotope": "79Br", "quadrupole_coupling_size_MHz": 20.3, "highest_NQR_line_MHz": 10.2}}}, "ground_state": {"method": "r²SCAN+rVV10", "program": "dft", "energy_above_hull_meV_per_atom": 77, "magnetic_order": "none"}, "notes_on_the_results": {"notes": ["By Löwdin's projections, Br1's p orbital along the axis of Vzz holds 1.77 electrons, and the two across it 1.79 each on average; Br2's p orbital along the axis of Vzz holds 1.84 electrons, and the two across it 1.81 each on average; Br4's p orbital along the axis of Vzz holds 1.78 electrons, and the two across it 1.83 each on average. These counts move charge from anions to cations, so they compare only between sites with like neighbours, and to about 0.03 electron. In our tests an imbalance of under 0.2 electron followed the gradient poorly.", "Where the asymmetry is near 1, Vzz's sign and axis say little.", "The remaining notes are on the crystal's structure and ground state.", "The crystal's relaxation moved far from the starting structure."]}, "run_times": {"this_property": ["r²SCAN+rVV10 single point with electric field gradients (18 atoms, 81 k-points): 30 s on 16 vCPUs (Intel Xeon).", "r²SCAN+rVV10 single point (18 atoms, 81 k-points): 39 s on 16 vCPUs (Intel Xeon).", "Together these used 18 vCPU-minutes."]}}